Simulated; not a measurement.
{"formula": "Ca2CuTeO6", "space_group": "P2_1/c", "property": "band gap and magnetic moments under pressure", "method": {"name": "r²SCAN, from cells of slightly less and more volume with the shape and atoms relaxed, at 0 K", "program": "dft", "known_error": "In our tests of r²SCAN on nine mostly stiff crystals without moments, the gap's dE/d ln V was on average 1.0 eV from the measured one and its dE/dP 7 meV per GPa, though a soft crystal's error per GPa can be many times that, and those tests say nothing of a magnet's slopes."}, "notes": ["The slopes leave out spin–orbit coupling, which can change them.", "The remaining notes are on the crystal's structure and ground state.", "r²SCAN can choose the wrong magnetic order, or give one to a crystal that really has none."], "caution": "Some of these results are doubtful; see the notes after them.", "structure": {"cell": {"a": 5.521, "b": 5.72, "c": 9.259, "beta": 126.5}, "sites": [["Ca", "4e", 0.2589, 0.0582, 0.7498], ["Cu", "2a", 0, 0, 0], ["Te", "2d", 0.5, 0, 0.5], ["O", "4e", 0.1538, 0.0345, 0.2488], ["O", "4e", 0.2597, 0.6818, 0.0456], ["O", "4e", 0.3705, 0.2181, 0.0495]], "relaxed_in": "r²SCAN", "starting_structure": "a calculated one from the Alexandria database"}, "values": {"gap_slope_with_pressure_meV_per_GPa": -11.0, "gap_slope_with_log_volume_eV": 1.51, "least_direct_gap_slope_with_log_volume_eV": 1.51, "log_moment_slope_with_log_volume": -0.05, "hydrostatic_bulk_modulus_GPa": 137}, "ground_state": {"method": "r²SCAN", "program": "dft", "energy_above_hull_meV_per_atom": 31, "band_gap_eV": 0.81, "band_gap_with_spin_orbit_eV": 0.8, "magnetic_order": "antiferromagnetic"}, "notes_on_the_results": {"notes": ["With 2% less and more volume (steps of 0.02 in ln V), and the shape and atoms relaxed, in the same magnetic order, the pressure changes by +2.89 and −2.58 GPa, which is a bulk modulus of 137 GPa. Each 1% of volume changes a by 0.39%, b by 0.40% and c by 0.24%, and the angles too.", "The r²SCAN gap changes by −31 meV when squeezed and by +29 meV when stretched, so dE/d ln V is 1.51 eV and dE/dP is −11.0 meV per GPa.", "The gap stays direct, so the least direct gap has nearly the same slope.", "The integral of the spin density's size, which is 0.10 μB per atom, changes by +0.10% when squeezed and by −0.11% when stretched, so d ln m/d ln V is −0.05.", "In this method a strain lowers the structure's energy, so it is mechanically unstable, and these results are for it with its symmetry kept.", "The remaining notes are on the crystal's structure and ground state.", "Without a U, the gap in r²SCAN of a compound with moments on an open d shell can be several times too narrow."]}, "run_times": {"this_property": ["r²SCAN relaxation in a fixed cell, 7 runs (40 atoms, 100 k-points, spin-polarised): from 88 s (2 steps) to 3.1 min (5 steps) on 16 vCPUs (AMD EPYC), summing to 15 min.", "r²SCAN single point with band energies, 3 runs (40 atoms, 100 k-points, spin-polarised): from 1.7 min (bands at 35 k-points) to 2.5 min (bands at 50 k-points) on 16 vCPUs (AMD EPYC), summing to 6.2 min.", "Together these used 5.7 vCPU-hours."]}}